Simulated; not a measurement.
{"formula": "Rb2LiRhBr6", "space_group": "P-3m1", "property": "electric field gradients and quadrupole couplings", "method": {"name": "r²SCAN+rVV10", "program": "dft", "known_error": "In our tests on 74 crystals, 83 quadrupole couplings of various elements lay typically 10% from the measured ones, and within 25% four times in five, though small ones can be far off."}, "notes": ["The gradients are for atoms at rest. Vzz is the tensor's principal value of largest size. A coupling is the size of eQVzz/h, for the isotope's tabulated quadrupole moment Q (Stone, IAEA, INDC(NDS)-0833, 2021).", "The remaining notes are on the crystal's structure and ground state.", "The crystal lies 6 meV per atom above another structure of this formula, one from our own calculations in space group Pnnm.", "In our tests on compounds of Rh, Ir, Pd, Pt or Au with oxygen or a halogen, the gap in r²SCAN+rVV10 was typically 30 to 50% narrower than HSE06's, which may itself be too wide."], "structure": {"cell": {"a": 7.266, "c": 6.295}, "sites": [["Rb", "2d", "1/3", "2/3", 0.2701], ["Li", "1a", 0, 0, 0], ["Rh", "1b", 0, 0, 0.5], ["Br", "6i", 0.1623, 0.8377, 0.7295]], "relaxed_in": "r²SCAN+rVV10", "starting_structure": "a calculated one, made by putting other elements into a structure from the Materials Project or the Crystallography Open Database and relaxing it with the learned potential PET-OMat"}, "values": {"sites": {"Rb": {"Vzz_1e21_V_per_m2": 2.11, "asymmetry": 0.0, "isotope": "87Rb", "quadrupole_coupling_size_MHz": 6.82, "highest_NQR_line_MHz": 3.41}, "Li": {"Vzz_1e21_V_per_m2": 0.022, "asymmetry": 0.0, "isotope": "7Li", "quadrupole_coupling_size_MHz": 0.021, "highest_NQR_line_MHz": 0.011}, "Rh": {"Vzz_1e21_V_per_m2": 0.51, "asymmetry": 0.0}, "Br": {"Vzz_1e21_V_per_m2": 38.0, "asymmetry": 0.1, "Vzz_axis": "towards a neighbouring Rh", "isotope": "79Br", "quadrupole_coupling_size_MHz": 284, "highest_NQR_line_MHz": 142}}}, "ground_state": {"method": "r²SCAN+rVV10", "program": "dft", "energy_above_hull_meV_per_atom": 6, "magnetic_order": "none"}, "notes_on_the_results": {"notes": ["Among the atoms of Br, Vzz lies along 3 different directions.", "By Löwdin's projections, Br's p orbital along the axis of Vzz holds 1.60 electrons, and the two across it 1.95 each on average. These counts move charge from anions to cations, so they compare only between sites with like neighbours, and to about 0.03 electron. In our tests such counts followed large changes of a gradient, but not always those of about 10%."]}, "run_times": {"this_property": ["r²SCAN+rVV10 single point with electric field gradients (10 atoms, 150 k-points): 19 s on 4 vCPUs (Intel Xeon).", "r²SCAN+rVV10 single point (10 atoms, 150 k-points): 22 s on 4 vCPUs (Intel Xeon).", "Together these used 2.7 vCPU-minutes."]}}